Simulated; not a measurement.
{"formula": "Sc3RuC4", "space_group": "C2/m", "property": "surface energy and work function", "of": {"face": "(0 0 1)", "termination": "half a plane of Sc, with Sc at 0.61 Å, 2 C at 1.20 Å and Ru at 1.70 Å beneath it as cut"}, "method": {"name": "r²SCAN on a slab", "program": "dft", "known_error": "In our r²SCAN tests, work functions were 0.2 eV too low on average and up to 0.7 (37 faces of 16 crystals), and five elements' mean surface energies within 21% of measurement; compounds' are untested."}, "notes": ["The surface stress is rough: in our test on one face of a metal, it went from 0.8 to 1.9 N/m with the mesh and the thickness.", "The cut leaves half of one plane on each side, and a face that ends in a whole plane can have very different values.", "The slab is bare and stoichiometric. A learned potential (PET-OMat) chose its cut and starting positions, from which r²SCAN relaxed it. A reconstruction may have been missed, and no other thickness was tried."], "values": {"surface_energy_J_per_m2": 2.16, "work_function_eV": 2.81, "tensile_surface_stress_averaged_over_directions_N_per_m": 1.4, "outer_atoms_move_out_from_slab_middle_A": {"Sc": -0.19}}, "structure": {"cell": {"a": 12.803, "b": 4.471, "c": 6.678, "beta": 105.13}, "sites": [["Sc", "2a", 0, 0, 0], ["Sc", "2c", 0, 0, 0.5], ["Sc", "4i", 0.3094, 0, 0.4044], ["Sc", "4i", 0.3113, 0, 0.9061], ["Ru", "4i", 0.4997, 0, 0.2641], ["C", "8j", 0.1285, 0.1596, 0.315], ["C", "8j", 0.1294, 0.1592, 0.8138]], "relaxed_in": "r²SCAN", "starting_structure": "a measured one from the Crystallography Open Database", "slab": {"atoms": 64, "thickness_A": 12.9, "surface_cell": {"a": 6.78, "b": 8.94, "gamma": 109.3}}}, "ground_state": {"method": "r²SCAN", "program": "dft", "energy_above_hull_meV_per_atom": 0, "magnetic_order": "none"}, "notes_on_the_results": {"notes": ["The cut breaks 27.9 Sc–C (2.38 to 2.42 Å), 24.5 Sc–Sc (3.17 to 3.34 Å) and 14.0 Sc–Ru (2.85 to 2.92 Å) bonds per nm², for the two new faces together.", "Another cut of this face gives 2.2 J/m², as the mean of its two sides."]}, "run_times": {"this_property": ["The learned potential PET-OMat, first guess at the structure, which DFT may not use (16 atoms): 11 s on 4 vCPUs (AMD EPYC).", "The learned potential PET-OMat, screening and relaxations of candidate slabs, 3 runs (at most 112 atoms): from 2.1 min (1 face) to 9.5 min (16 faces) on 16 vCPUs (AMD EPYC), summing to 14 min.", "r²SCAN relaxation in a fixed cell, 6 runs (cell with vacuum): from 36 s (32 atoms, 54 k-points, 6 steps) to 2.5 min (64 atoms, 25 k-points, 9 steps) on 16 vCPUs (AMD EPYC), summing to 10 min.", "r²SCAN single point, 11 runs: from 33 s (32 atoms, 117 k-points, cell with vacuum) to 98 s (64 atoms, 49 k-points, cell with vacuum) on 16 vCPUs (AMD EPYC), summing to 12 min.", "Together these used 9.6 vCPU-hours.", "These runs were for 6 cuts of its faces together."]}}